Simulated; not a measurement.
{"formula": "SrAl2O4", "space_group": "P2_1", "property": "relaxed structure and ground state", "method": {"name": "PBE0", "program": "dft", "in_general": "The crystal is relaxed with density functional theory in a plane-wave PAW code, using PBE0, a hybrid functional with a quarter of exact exchange, with spin. DFT starts from a learned potential's guess (PET-MAD or PET-OMat) where that lies near the starting structure, and from the starting structure too where the guess goes far. A few collinear magnetic orders are tried wherever a moment survives, and the relaxation keeps the starting symmetry unless such an order lowers it. All this is at 0 K, for perfectly ordered crystals, without zero-point energy, spin–orbit coupling, a Hubbard U or long-range dispersion forces. Here r²SCAN relaxes each crystal first and searches its magnetic orders. PBE0 then relaxes it again on a coarser k-mesh, and its energy is corrected to the usual mesh by the change that r²SCAN shows between the two. In HSE06, where we tested it, that leaves an error of about 2 meV per atom in an insulator, and up to 20 in a metal. Where both functionals give a crystal no moments and a gap of over 0.15 eV, and r²SCAN shows that the coarser mesh displaces its structure, that is corrected in the same way."}, "values": {"volume_Å3_per_atom": 13.74, "density_g_per_cm3": 3.55, "formation_energy_eV_per_atom": -3.187, "band_gap_eV": 6.66, "least_direct_gap_eV": 6.77, "magnetic_order": "none"}, "structure": {"cell": {"a": 5.162, "b": 8.825, "c": 8.462, "beta": 93.55}, "sites": [["Sr", "2a", 0.2009, 0, 0.0283], ["Sr", "2a", 0.2533, 0.993, 0.4863], ["Al", "2a", 0.203, 0.322, 0.319], ["Al", "2a", 0.2208, 0.3226, 0.7075], ["Al", "2a", 0.2732, 0.653, 0.2003], ["Al", "2a", 0.2857, 0.66, 0.8107], ["O", "2a", 0.0612, 0.1944, 0.825], ["O", "2a", 0.0923, 0.824, 0.7972], ["O", "2a", 0.1001, 0.5065, 0.7345], ["O", "2a", 0.1194, 0.2757, 0.5116], ["O", "2a", 0.3494, 0.5006, 0.3266], ["O", "2a", 0.3546, 0.6058, 0.0085], ["O", "2a", 0.4123, 0.1759, 0.2693], ["O", "2a", 0.4385, 0.8198, 0.2638]], "relaxed_in": "PBE0", "starting_structure": "a measured one from the Crystallography Open Database", "before_relaxation": {"space_group": "P2_1", "cell": {"a": 5.163, "b": 8.816, "c": 8.447, "beta": 93.42}, "sites": [["Sr", "2a", 0.202, 0, 0.0292], ["Sr", "2a", 0.2507, 0.9929, 0.4905], ["Al", "2a", 0.2025, 0.3222, 0.3191], ["Al", "2a", 0.2236, 0.3244, 0.7087], ["Al", "2a", 0.2713, 0.6535, 0.2003], ["Al", "2a", 0.2842, 0.6615, 0.8105], ["O", "2a", 0.064, 0.1959, 0.826], ["O", "2a", 0.094, 0.8239, 0.794], ["O", "2a", 0.102, 0.5089, 0.735], ["O", "2a", 0.124, 0.2739, 0.513], ["O", "2a", 0.345, 0.4999, 0.327], ["O", "2a", 0.349, 0.6049, 0.01], ["O", "2a", 0.411, 0.1769, 0.264], ["O", "2a", 0.436, 0.8189, 0.265]]}}, "measured": ["Measured at an unlisted temperature: a = 5.163 Å, b = 8.816 Å, c = 8.447 Å and β = 93.42° (Zeitschrift für anorganische und allgemeine Chemie, 1981; COD 2002284). The relaxed volume is 0.2% larger. In the measured cell, the relaxed fractional coordinates put every atom within 0.05 Å of its measured place."], "notes_on_the_results": {"notes": ["Relaxed SrAl₂O₄: space group P2_1, 28 atoms in the primitive cell, 13.74 Å³ per atom, 3.55 g/cm³", "Neighbours: Sr1 has 7 O at 2.50 to 3.01 Å [1 more O at 3.29 Å]. Sr2 has 7 O (6 at 2.51 to 2.72 and 1 at 3.18 Å) [2 more O at 3.56 to 3.58 Å]. Al1, Al2, Al3 and Al4 have 4 O at 1.74 to 1.77 Å [AlO₄ tetrahedron, angles 102 to 115°]. O1 and O5 have 2 Al at 1.75 to 1.76 Å (124 to 126° apart) and 1 Sr at 2.50 to 2.51 Å. O2 and O6 have 2 Al at 1.75 to 1.76 Å (120 to 141° apart) and 2 Sr (1 at 2.51 to 2.53 and 1 at 3.01 to 3.18 Å). O3, O4, O7 and O8 have 2 Al at 1.74 to 1.77 Å (121 to 138° apart) and 2 Sr at 2.53 to 2.78 Å. The shortest Al–Al distance is 3.04 Å, Sr–Al 3.23 Å and Sr–Sr 3.87 Å.", "Formation energy: −3.187 eV per atom, from fcc Sr (space group Fm-3m), fcc Al (space group Fm-3m) and O₂ molecules.", "Magnetism: no moments.", "r²SCAN had relaxed the crystal to 13.69 Å³ per atom.", "Band gap (PBE0): 6.66 eV, indirect, from the zone-boundary point k = (0.5, 0, 0) to Γ. The least direct gap is 6.77 eV, at Γ. On this structure r²SCAN's gap is 4.89 eV, and its least direct gap is 4.99 eV. Here k is in the reciprocal axes of the conventional cell."]}, "run_times": {"this_calculation": ["The learned potential PET-MAD, first guess at the structure, which DFT may not use (28 atoms): 14 s on 4 vCPUs (Intel Xeon).", "r²SCAN single point, 3 runs (28 atoms): from 10 s (12 k-points) to 93 s (24 k-points, spin-polarised) on 4 vCPUs, summing to 2.6 min.", "r²SCAN single point (28 atoms, 108 k-points): 21 s on 16 vCPUs (Intel Xeon).", "r²SCAN relaxation (28 atoms, 24 k-points, 4 steps): 38 s on 4 vCPUs (Intel Xeon Platinum 8488C).", "PBE0 relaxation (28 atoms, 12 k-points, 5 steps): 35 s on 16 vCPUs (AMD EPYC).", "r²SCAN single point with band energies, 2 runs (28 atoms, 24 k-points): 10 s (bands at 20 k-points) and 14 s (bands at 66 k-points) on 16 vCPUs (AMD EPYC).", "r²SCAN single point with band energies (28 atoms, 24 k-points, bands at 10 k-points): 19 s on 4 vCPUs (AMD EPYC).", "PBE0 single point with band energies (28 atoms, 16 k-points, bands at 1 k-point): 38 s on 16 vCPUs (Intel Xeon).", "Together these used 47 vCPU-minutes."]}}